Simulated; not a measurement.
{"formula": "EuNbO3", "space_group": "Imma", "property": "magnetic moments under pressure", "method": {"name": "r²SCAN, from cells of slightly less and more volume with the shape and atoms relaxed, at 0 K", "program": "dft", "known_error": "In our tests of r²SCAN on three strongly magnetic metals, the net moment's fall with pressure was within 12% of the measured one in two of them, but three times too small in YFe₂, and in 29 crystals whose d ln m/d ln V was 1 or more, another meta-GGA found no magnetic order in half, and typically differed by a factor of two in the rest."}, "notes": ["The remaining notes are on the crystal's structure and ground state.", "r²SCAN puts Eu's filled 4f levels too high, which narrows the gap of a compound of divalent Eu or closes it, and its volume can be 5% too small.", "Without a U, r²SCAN can turn an insulating oxide or halide with moments into a metal.", "r²SCAN can choose the wrong magnetic order in a metal."], "caution": "The crystal's structure or ground state is in some doubt; see the notes after the results.", "values": {"log_moment_slope_with_log_volume": 0.17, "hydrostatic_bulk_modulus_GPa": 184}, "structure": {"cell": {"a": 5.668, "b": 7.99, "c": 5.722}, "sites": [["Eu", "4e", 0, 0.25, 0.4931], ["Nb", "4a", 0, 0, 0], ["O", "4e", 0, 0.25, 0.9363], ["O", "8g", 0.25, 0.0339, 0.25]], "relaxed_in": "r²SCAN", "starting_structure": "a measured one from the Crystallography Open Database"}, "ground_state": {"method": "r²SCAN", "program": "dft", "energy_above_hull_meV_per_atom": 22, "magnetic_order": "ferromagnetic", "kind_of_order_is_decided_in_this_method": false}, "notes_on_the_results": {"notes": ["With 2% less and more volume (steps of 0.02 in ln V), and the shape and atoms relaxed, in the same magnetic order, the pressure changes by +3.83 and −3.54 GPa, which is a bulk modulus of 184 GPa. Each 1% of volume changes a by 0.39%, b by 0.37% and c by 0.24%.", "The integral of the spin density's size, which is 1.43 μB per atom, changes by −0.31% when squeezed and by +0.36% when stretched, so d ln m/d ln V is 0.17. The net moment changes by +0.012 and −0.017 μB per formula unit.", "The remaining notes are on the crystal's structure and ground state.", "The magnetic order is undecided, since the lowest states are too close to rank with confidence."]}, "run_times": {"this_property": ["r²SCAN relaxation in a fixed cell, 6 runs (10 atoms, 9×9×9 k-mesh, spin-polarised): from 22 s (2 steps) to 41 s (3 steps) on 16 vCPUs (AMD EPYC), summing to 3.4 min."]}}